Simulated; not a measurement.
{"material": "P-3m1 Ni₂In₃(0001) on P-3m1 Co₂AlSi₂(0001)", "family": "joints between two conductors", "design": {"substrate": "Co2AlSi2", "film": "Ni2In3", "fit": 1}, "method": "One abrupt interface between two stoichiometric slabs in vacuum, at 0 K, with the film strained to the substrate. Indices are on the axes of each space group's standard setting. Each crystal was relaxed beforehand in r²SCAN+rVV10 in VASP. The learned potential PET-MAD ranked its faces and endings, and with D3 chose the arrangement, and but for magnetic metals and some other magnets set the film's thinning and inner displacements and each slab's far face, which DFT holds as they are. r²SCAN+rVV10 in our DFT code (PAW, 480 eV, dipole correction) relaxed up to 6 Å on each side of the interface, and the same atoms of each slab alone, for up to three pairs of endings. The values are those of the pair with the highest work of separation less the cost of its two cuts, which is the potential's less what the bare slabs gain in DFT.", "check_against_measurements": {"summary": "The works were compared with published values for 30 pairs. The 6 pairs of solid elements, whose values rest on estimated surface energies, were 0.27 J/m² off (root mean square), but the 24 of a metal on a carbide, nitride or boride, mostly measured as liquid drops and then raised by 28% (the median by which the solid metals' calculated surface energies exceed their liquids' measured surface tensions), were 1.3 J/m² too high on average, and their differences hardly beat predicting none (1.15 against 1.26 J/m²). The work functions of 41 faces, nearly all of elements, were 0.31 eV off, and 0.11 eV too low on average. Works between other compounds, and the distance, are unchecked. About a fifth of the library was added after this comparison: most of its magnets, ordered alloys and semimetals, every crystal of over 24 atoms, and those with Pr, Nd or a noble gas.", "properties": {"work of separation": {"bar": "missed, with an error in a change of 1.18 J/m², against a bar of 0.45 and 1.44 for predicting no change", "least_change_taken_as_resolved": "1.45 J/m²"}, "contact potential": {"bar": "missed, with an error in a change of 0.41 eV, against a bar of 0.30 and 0.82 for predicting no change", "least_change_taken_as_resolved": "0.45 eV"}}}, "warnings": ["Nothing tests how far the two crystals would react in time, or whether this interface could be grown. Other faces, endings or oxygen contents can give very different values."], "caution": "Some of these results are doubtful; see the notes after them.", "substrate": {"formula": "Co2AlSi2", "space_group": "P-3m1", "lattice_lengths_A": [3.884, 3.884, 4.58], "face": "(0001)", "cells_in_the_ending": 1, "outer_planes_before_relaxing": "Si, Co at 0.9 Å, Al at 1.6 Å, Co at 2.3 Å", "on_the_relaxed_bare_face": "each element's outermost atom lies at a depth of 0.0 Å for Si, 0.8 Å for Co and 1.4 Å for Al", "bare_work_function_eV": 5.11}, "film": {"formula": "Ni2In3", "space_group": "P-3m1", "lattice_lengths_A": [4.377, 4.377, 5.264], "face": "(0001)", "cells_in_the_ending": 1, "outer_planes_before_relaxing": "In, Ni at 1.1 Å, In at 1.9 Å, Ni at 2.6 Å", "on_the_relaxed_bare_face": "each element's outermost atom lies at a depth of 0.0 Å for In and 1.0 Å for Ni", "note": "The lattice lengths are the unstrained crystal's, and the bare levels the strained film's.", "bare_work_function_eV": 4.35}, "fit": "3 cells of Ni₂In₃(0001) on 4 of Co₂AlSi₂(0001), with [01-10] along [11-20], in 52.3 Å² and 105 atoms; the film is strained by +2.5% and +2.5% in the plane and −0.9% along its normal", "values": {"work_of_separation_J_per_m2": 2.06, "shortest_distance_across_A": 2.37, "contact_potential_eV": -0.75}, "standard_errors": {}, "definitions": {"work_of_separation_J_per_m2": "The energy to part the interface into two relaxed slabs, with the film still strained.", "shortest_distance_across_A": "The shortest distance between an atom of the substrate and one of the film.", "contact_potential_eV": "The film's work function less the substrate's, on the bare faces that join."}, "search": ["the learned potential PET-MAD, with D3's dispersion, relaxed 32 placings, and has a work of separation of 2.32 J/m² for this one", "Co₂AlSi₂ ends, before relaxing and in one cell of its face, in Si, Co at 0.9 Å, Al at 1.6 Å, Co at 2.3 Å", "Ni₂In₃ ends, before relaxing and in one cell of its face, in In, Ni at 1.1 Å, In at 1.9 Å, Ni at 2.6 Å"], "other_endings": [], "bonding": "shortest distance across 2.37 Å (Ni–Si, the film's atom first); contacts within 1.17 times their covalent radii and 0.7 Å of both atoms' shortest: Ni–Si 5.7 per nm² at 2.37–2.69 Å, Ni–Co 1.9 per nm² at 2.45 Å, In–Si 11.5 per nm² at 2.52–2.93 Å, In–Co 5.7 per nm² at 2.60–2.66 Å", "structure": {"cell_A": [[7.768, 0.0, 0.0], [-3.884, 6.727, 0.0], [0.0, 0.0, 43.2]], "symbols": "Si Co Al Co Si Si Co Al Co Si Si Co Al Co Si Si Co Al Co Si Si Co Al Co Si Si Co Al Co Si Si Co Al Co Si Si Co Al Co Si Si Co Al Co Si Si Co Al Co Si Si Co Al Co Si Si Co Al Co Si In Ni In Ni In In Ni In Ni In In Ni In Ni In In Ni In Ni In In Ni In Ni In In Ni In Ni In In Ni In Ni In In Ni In Ni In In Ni In Ni In", "substrate_atoms": 60, "positions_from_the_learned_potential_A": [[0.0, 2.25, 7.62], [1.94, 1.13, 8.36], [0.0, 0.01, 9.03], [0.0, 2.25, 9.91], [1.94, 1.13, 10.7], [-0.0, 2.24, 12.13], [1.94, 1.12, 12.97], [0.0, 0.0, 13.71], [0.0, 2.24, 14.45], [1.93, 1.12, 15.29], [-0.0, 2.21, 16.71], [1.92, 1.11, 17.54], [3.88, 6.72, 18.45], [-0.0, 2.26, 19.04], [1.99, 1.38, 19.83], [-1.94, 5.61, 7.62], [0.0, 4.49, 8.36], [-1.94, 3.37, 9.03], [-1.94, 5.61, 9.91], [-0.0, 4.49, 10.7], [-1.94, 5.61, 12.13], [0.0, 4.48, 12.97], [-1.94, 3.36, 13.71], [-1.94, 5.61, 14.45], [-0.0, 4.48, 15.3], [-1.96, 5.62, 16.71], [-0.0, 4.48, 17.54], [-1.92, 3.36, 18.22], [-1.93, 5.59, 19.05], [-0.01, 4.46, 19.92], [3.88, 2.25, 7.62], [5.83, 1.13, 8.36], [3.88, 0.01, 9.03], [3.88, 2.25, 9.91], [5.83, 1.13, 10.7], [3.88, 2.24, 12.13], [5.83, 1.12, 12.97], [3.88, 0.0, 13.71], [3.88, 2.24, 14.45], [5.83, 1.11, 15.28], [3.88, 2.24, 16.66], [5.85, 1.1, 17.51], [-0.02, 6.7, 18.25], [3.9, 2.23, 18.88], [5.63, 1.05, 19.77], [1.94, 5.61, 7.62], [3.89, 4.49, 8.36], [1.94, 3.37, 9.03], [1.94, 5.61, 9.91], [3.88, 4.49, 10.7], [1.94, 5.61, 12.13], [3.88, 4.48, 12.97], [1.94, 3.36, 13.71], [1.94, 5.61, 14.45], [3.88, 4.5, 15.29], [1.96, 5.62, 16.71], [3.89, 4.51, 17.53], [1.93, 3.38, 18.21], [1.92, 5.59, 19.04], [4.05, 4.34, 19.8], [3.92, 2.07, 35.58], [2.62, 4.31, 34.5], [5.21, 4.31, 33.83], [3.91, 2.07, 32.98], [2.61, 4.31, 31.94], [3.91, 2.07, 30.41], [2.61, 4.31, 29.29], [5.2, 4.31, 28.56], [3.91, 2.07, 27.83], [2.61, 4.31, 26.71], [3.89, 2.1, 25.18], [2.58, 4.35, 24.05], [5.05, 4.12, 23.3], [3.56, 2.56, 21.29], [2.24, 4.94, 21.54], [0.03, 4.31, 35.58], [-1.26, 6.55, 34.5], [1.32, 6.55, 33.83], [0.03, 4.31, 32.98], [-1.27, 6.55, 31.94], [0.02, 4.31, 30.41], [-1.27, 6.55, 29.29], [1.32, 6.55, 28.56], [0.02, 4.31, 27.83], [-1.27, 6.56, 26.71], [0.01, 4.29, 25.19], [-1.32, 6.48, 24.09], [5.1, 0.01, 23.51], [-0.05, 4.43, 22.61], [-1.64, 6.18, 21.55], [3.92, 6.55, 35.58], [6.51, 2.07, 34.5], [1.32, 2.07, 33.83], [3.91, 6.55, 32.98], [6.5, 2.07, 31.94], [3.91, 6.56, 30.41], [6.5, 2.07, 29.29], [1.32, 2.07, 28.56], [3.91, 6.56, 27.83], [6.5, 2.07, 26.71], [3.94, 6.54, 25.3], [-1.19, 2.1, 24.1], [1.55, 2.08, 23.32], [3.85, 6.63, 22.89], [-0.74, 2.16, 21.56]], "relaxed_positions_A": [[0.0, 2.25, 7.62], [1.94, 1.13, 8.36], [0.0, 0.01, 9.03], [0.0, 2.25, 9.91], [1.94, 1.13, 10.7], [-0.0, 2.24, 12.13], [1.94, 1.12, 12.97], [0.0, 0.0, 13.71], [0.0, 2.24, 14.45], [1.93, 1.12, 15.31], [0.0, 2.22, 16.71], [1.92, 1.11, 17.55], [3.88, 6.72, 18.42], [-0.0, 2.26, 19.07], [1.99, 1.38, 19.86], [-1.94, 5.61, 7.62], [0.0, 4.49, 8.36], [-1.94, 3.37, 9.03], [-1.94, 5.61, 9.91], [-0.0, 4.49, 10.7], [-1.94, 5.61, 12.13], [0.0, 4.48, 12.97], [-1.94, 3.36, 13.71], [-1.94, 5.61, 14.45], [-0.0, 4.49, 15.31], [-1.95, 5.62, 16.72], [0.0, 4.48, 17.56], [-1.92, 3.36, 18.24], [-1.93, 5.59, 19.09], [-0.02, 4.46, 19.96], [3.88, 2.25, 7.62], [5.83, 1.13, 8.36], [3.88, 0.01, 9.03], [3.88, 2.25, 9.91], [5.83, 1.13, 10.7], [3.88, 2.24, 12.13], [5.83, 1.12, 12.97], [3.88, 0.0, 13.71], [3.88, 2.24, 14.45], [5.83, 1.11, 15.3], [3.89, 2.24, 16.67], [5.85, 1.1, 17.52], [-0.02, 6.71, 18.27], [3.91, 2.23, 18.92], [5.65, 1.04, 19.79], [1.94, 5.61, 7.62], [3.89, 4.49, 8.36], [1.94, 3.37, 9.03], [1.94, 5.61, 9.91], [3.88, 4.49, 10.7], [1.94, 5.61, 12.13], [3.88, 4.48, 12.97], [1.94, 3.36, 13.71], [1.94, 5.61, 14.45], [3.89, 4.49, 15.3], [1.96, 5.61, 16.71], [3.89, 4.51, 17.54], [1.94, 3.38, 18.24], [1.92, 5.59, 19.07], [4.06, 4.35, 19.82], [3.92, 2.08, 35.65], [2.63, 4.32, 34.57], [5.21, 4.32, 33.89], [3.91, 2.08, 33.04], [2.62, 4.32, 32.0], [3.91, 2.08, 30.48], [2.62, 4.32, 29.36], [5.2, 4.32, 28.63], [3.91, 2.08, 27.9], [2.61, 4.32, 26.78], [3.89, 2.11, 25.23], [2.58, 4.36, 24.09], [5.06, 4.15, 23.34], [3.56, 2.58, 21.32], [2.25, 4.93, 21.58], [0.04, 4.32, 35.65], [-1.26, 6.56, 34.57], [1.33, 6.56, 33.89], [0.03, 4.32, 33.04], [-1.27, 6.56, 32.0], [0.03, 4.32, 30.48], [-1.27, 6.56, 29.36], [1.32, 6.56, 28.63], [0.03, 4.32, 27.9], [-1.27, 6.57, 26.78], [0.02, 4.29, 25.25], [-1.33, 6.47, 24.14], [5.1, 0.01, 23.56], [-0.05, 4.42, 22.65], [-1.61, 6.22, 21.59], [3.92, 6.56, 35.65], [6.51, 2.08, 34.57], [1.33, 2.08, 33.89], [3.91, 6.56, 33.04], [6.5, 2.08, 32.0], [3.91, 6.57, 30.48], [6.5, 2.08, 29.36], [1.32, 2.08, 28.63], [3.91, 6.56, 27.9], [6.5, 2.08, 26.78], [3.94, 6.55, 25.37], [-1.18, 2.11, 24.14], [1.54, 2.09, 23.36], [3.85, 6.63, 22.95], [-0.78, 2.16, 21.61]], "largest_force_eV_per_A": 0.011}, "notes_on_the_results": {"warnings": ["The joined cell has rearranged, moving an atom of Ni in Ni₂In₃ by 1.5 Å, and another search could end elsewhere.", "The crystals have begun to react or mix, and the values include that. These atoms have lost at least half of their shortest bonds to their own crystal, and are bonded to the other: 1 Ni of Ni₂In₃ (from In to Si)."]}, "run_times": ["structure search with the learned potential PET-MAD and D3 (105 atoms): 152 s on 16 vCPUs (AMD EPYC).", "r²SCAN+rVV10 relaxation of a slab in our DFT code, 3 runs (45 to 105 atoms): 69 to 394 s each on 16 vCPUs (AMD EPYC, Intel Xeon).", "r²SCAN+rVV10 single point of a slab in our DFT code, 3 runs (45 to 105 atoms): 37 to 632 s each on 16 vCPUs (AMD EPYC, Intel Xeon)."]}